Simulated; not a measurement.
{"step": "SiF3N(CH3)2* → N(CH3)2* + SiF3*", "face": "hexagonal MoSi₂(10-11)", "about": "Part of a network of reactions for the thermal atomic layer deposition of MoSi2 on itself. The slab was cut from the crystal at rev-vdW-DF2's lattice (a = 4.612, c = 6.600 Å), and is 6.8 Å thick, with its lowest 45% of atoms held and Si outermost. In rev-vdW-DF2 it had the lowest surface energy, by only 0.7%, of 24 endings of 6 low-index faces that aren't polar, each in its smallest cell, at chemical potentials midway between those of the film's equilibria with its two neighbouring solids. In rev-vdW-DF2's tests of this slab with Cl, CO and an adatom, a finer k-mesh than the energies' moved an energy of adsorption by up to 0.02 eV (1.5%), a wider cell (where the site was the same) by 0.02 eV (1.3%), and more held layers by 0.03 eV (2.0%), where the percentages are of those energies' mean size. The solid MoSi2 of a cycle's reactions is the usual form, against which this one's static energy is +0.028 eV an atom in rev-vdW-DF2. The film is taken to be this form of the crystal, though it may grow in another, or be amorphous.", "method": "Plane-wave PAW DFT in our DFT code. rev-vdW-DF2 made the structures and vibrations, from starts that learned potentials proposed, and r²SCAN+rVV10, optB88-vdW and RPBE are single points on those structures. optB88-vdW is close kin to rev-vdW-DF2, so their agreement shows little, and RPBE has no dispersion, so it binds large fragments too weakly. A star marks what is adsorbed. Each fragment is alone in its cell on a clean face, where a film that grows is crowded and rough. Energies are electronic, with no zero-point energy unless they say so. The slab is Mo18Si42, with its lowest 27 atoms held, in a cell of 1.07 nm² by 25 Å, with a dipole correction. Its k-mesh is 2×2 shifted for structures and 3×3 for energies, which are extrapolated from a Gaussian smearing of 0.2 eV. Each energy had a search for lower electronic states. rev-vdW-DF2's also tested for a magnet, and the other methods have spin only where it found one. Wavenumbers are with the slab held still, so by the reduced mass the stretch of a bond to one of its atoms is too low, by up to about half where that atom is much the lighter. Reactants and products are each at their lowest found, and apart, from runs that aren't among those timed here. For a metal complex that any cycle doses, a whole silane, H2, O2, O3 and N2O, that is only among the forms in which it lands from the gas. Free molecules and solids were relaxed in rev-vdW-DF2 too, in cells and meshes of their own, and each method has one cutoff for them and the slab. Atoms count as bonded within 1.22 times the sum of their covalent radii plus 0.1 Å, and hollows of different stacking aren't told apart.", "search": "The learned potential PET-MAD began 18 scans and 40 guesses with the bonds half made, and refined the lowest, which it also tried at 24 other places. Another learned potential climbed from 32 copies of the lowest tops. DFT tried 2 of the lowest paths, and a lower one may exist. Moves between sites and conformers are taken to be faster than the step. One calculator jumped between all these structures, which is the likely cause of any warning on its trajectory's energy.", "known_errors": ["Against 15 barriers of small molecules on Ru, Rh, Ir and NiAl, derived from measurements (three are those of functionals that match molecular beams, one of them RPBE), the mean absolute error was 0.41 eV (46% of the mean size) in rev-vdW-DF2, 0.50 (55%) in r²SCAN+rVV10, 0.35 (39%) in optB88-vdW and 0.16 (18%) in RPBE. On average rev-vdW-DF2 put the 7 from the gas 0.56 eV (77%) too low, the 5 splittings on the surface 0.29 eV (31%) too low and the 3 recombinations 0.28 eV (22%) too high. In rev-vdW-DF2, 29 differences between them of over 0.2 eV (0.87 on average) were 58% off, and 86% had the right sign. So rev-vdW-DF2 missed our pass mark (0.2 eV and 25%, with differences under 50% off and 85% right in sign). RPBE met it. Trends between faces are barely tested. No measured case had a halogen, a precursor or a large ligand, or was on Mo or a silicide.", "A random 162 steps were searched again on PET-MAD alone, about three times as hard and from another seed. In rev-vdW-DF2 its top was over 0.1 eV lower (about 14% of a typical barrier) in 24, and that much higher in 11. Only 10 of the lower ones were converged saddles that lead to the products, and those were at most 0.5 eV lower.", "As a test of the program alone, VASP made r²SCAN+rVV10 single points on the same structures for 1099 steps of smaller fragments without spin. Its barriers differed from our DFT code's by a mean 0.004 eV (0.6% of their mean size), and by at most 0.03."], "outcome": "The top is a saddle that was converged on DFT's forces, with a negative curvature along its mode. DFT relaxations from its two sides gave the structures before and after it. Those could stop at 0.05 eV/Å, so either may be a shelf and no true minimum. The saddle's mode hardly changes the reacting N–Si distance, so it's mainly another motion, such as a turn, a slide or an approach to the slab.", "top_above_the_reactants_eV": {"rev-vdW-DF2": 0.52, "r²SCAN+rVV10": 0.46, "optB88-vdW": 0.61, "RPBE": 0.82, "range": "0.36 eV, 60% of their mean size (0.15 eV without RPBE)"}, "top_above_the_free_molecule_eV": {"rev-vdW-DF2": 0.0, "r²SCAN+rVV10": -0.09, "optB88-vdW": -0.03, "RPBE": 1.07, "range": "1.16 eV, 390% of their mean size (0.09 eV without RPBE)", "signs": "differ, but only by RPBE's"}, "reaction_energy_eV": {"rev-vdW-DF2": -0.54, "r²SCAN+rVV10": -0.61, "optB88-vdW": -0.37, "RPBE": -0.13, "range": "0.48 eV, 116% of their mean size (0.24 eV without RPBE)", "signs": "agree"}, "rates": {"about": "By transition-state theory, at kT/h over the highest in free energy of the top and the two sides, with no tunnelling, diffusion or count of equivalent paths. Where two fragments meet, a constant is per site, and is to be multiplied by both coverages. The adsorbate's atoms vibrate harmonically on a rigid slab, with imaginary modes and those under 50 cm⁻¹ raised to that, which understates the entropy of what is loosely bound.", "°C": [200, 300, 400], "forward": {"rev-vdW-DF2_zero_point_change_to_the_top_eV": 0.0, "rev-vdW-DF2_prefactor_over_the_top_at_300_°C_per_s": "7.8e+10", "log10_rate_constant_per_s": {"rev-vdW-DF2": [5.4, 6.4, 7.0], "r²SCAN+rVV10": [6.1, 6.9, 7.5], "optB88-vdW": [4.4, 5.5, 6.3], "RPBE": [2.2, 3.7, 4.8], "range": [3.9, 3.2, 2.7], "range_without_RPBE": [1.7, 1.4, 1.2]}}, "backward": {"rev-vdW-DF2_zero_point_change_to_the_top_eV": 0.03, "rev-vdW-DF2_prefactor_over_the_top_at_300_°C_per_s": "9.6e+11", "log10_rate_constant_per_s": {"rev-vdW-DF2": [0.5, 2.5, 3.9], "r²SCAN+rVV10": [0.4, 2.4, 3.8], "optB88-vdW": [1.3, 3.1, 4.4], "RPBE": [1.6, 3.4, 4.6], "range": [1.2, 1.0, 0.8], "range_without_RPBE": [0.9, 0.7, 0.6]}}, "from_the_gas": {"about": "Of an ideal gas that is trapped at every collision, and then either leaves or takes this step, on 15 sites a nm².", "collisions_per_site_and_s_at_10_Pa": [7100.0, 6500.0, 6000.0], "log10_chance_per_collision": {"rev-vdW-DF2": [-6.4, -6.2, -6.1], "r²SCAN+rVV10": [-5.4, -5.4, -5.3], "optB88-vdW": [-6.1, -5.9, -5.8], "RPBE": [-17.8, -15.6, -14.1], "range": [12.4, 10.2, 8.8], "range_without_RPBE": [1.0, 0.8, 0.8]}}}, "in_rev-vdW-DF2": {"apart": {"SiF3N(CH3)2*": "no bond to the slab", "N(CH3)2*": "N to 2 Si", "SiF3*": "Si to 1 Mo"}, "along_the_path": {"before": {"eV_against_the_top_on_the_structures_mesh": -0.43, "parting_N5–Si10_Å": 1.69, "bonded": "no bond to the slab"}, "top": {"eV_against_the_top_on_the_structures_mesh": 0.0, "parting_N5–Si10_Å": 1.94, "bonded": "N to 1 Si; Si to 1 Si"}, "after": {"eV_against_the_top_on_the_structures_mesh": -0.43, "parting_N5–Si10_Å": 2.96, "bonded": "N to 1 Si; Si to 1 Si"}}, "at_the_top": {"bonds_to_the_slab_Å": {"N5–Si(s)": [1.93], "Si10–Si(s)": [2.58]}, "own_bonds_Å": {"C1–N5": 1.5, "N5–C6": 1.5, "N5–Si10": 1.94, "Si10–F11": 1.62, "Si10–F12": 1.61, "Si10–F13": 1.64}, "bader_charge_e": -0.38, "bader_charges_e": {"C1": 0.25, "N5": -1.48, "C6": 0.25, "Si10": 2.9, "F11": -0.85, "F12": -0.86, "F13": -0.84}, "work_function_eV": {"clean": 5.07, "with_it": 4.99}, "largest_move_of_a_slab_atom_Å": 0.15, "wavenumbers_cm-1": "31i 32 55 70 116 145 164 213 220 255 263 277 298 305 379 416 473 568 739 765 829 887 965 1069 1081 1150 1194 1378 1406 1419 1432 1441 1450 2938 2939 3012 3020 3042 3056", "structure_Å": "C1 0.00 0.00 2.35; H2 -0.90 0.49 1.95; H3 -0.02 0.01 3.45; H4 0.02 -1.04 1.99; N5 1.22 0.73 1.88; C6 1.23 2.10 2.51; H7 0.33 2.65 2.19; H8 1.24 1.99 3.60; H9 2.13 2.65 2.18; Si10 2.78 -0.28 2.43; F11 2.91 -1.88 2.67; F12 4.10 0.64 2.38; F13 2.39 0.02 3.99; Si(s) 1.23 0.91 -0.05; Si(s) 3.09 -1.01 -0.02"}}, "notes": ["SiF3N(CH3)2* is taken as it lands from the gas, with no full bond from its Si to the slab. A form with one may be much lower, and may be the one in which it lands on another face.", "In RPBE the reactant lies above the free molecule at this structure, so that method's rates here mean little."], "run_times": ["a search for a fragment's poses with the learned potential PET-MAD (73 atoms): 590 s on 16 vCPUs (AMD EPYC).", "a search for a step's saddles with the learned potential PET-MAD (73 atoms): 1,297 s on 16 vCPUs (Intel Xeon).", "rev-vdW-DF2 search for a saddle and its ends in our DFT code, with the learned potential PET-MAD choosing the steps, 2 runs (73 atoms): 357 to 1,259 s each on 16 vCPUs (AMD EPYC, Intel Xeon).", "rev-vdW-DF2 relaxation of a slab in our DFT code (60 atoms): 35 s on 16 vCPUs (Intel Xeon).", "rev-vdW-DF2 single point on a slab in our DFT code, with a search for lower electronic states, 3 runs (60 to 73 atoms): 21 to 203 s each on 16 vCPUs (AMD EPYC, Intel Xeon).", "r²SCAN+rVV10 single point on a slab in our DFT code, with a search for lower electronic states, 2 runs (60 to 73 atoms): 94 to 100 s each on 16 vCPUs (AMD EPYC, Intel Xeon).", "optB88-vdW single point on a slab in our DFT code, with a search for lower electronic states, 2 runs (60 to 73 atoms): 38 to 62 s each on 16 vCPUs (Intel Xeon).", "RPBE single point on a slab in our DFT code, with a search for lower electronic states, 2 runs (60 to 73 atoms): 33 to 59 s each on 16 vCPUs (Intel Xeon).", "searches for saddles and their ends with a learned potential, and not DFT (73 atoms): 33 s on one shared H100.", "rev-vdW-DF2 force constants of an adsorbate by finite differences in our DFT code, 3 runs (73 atoms): 185 to 337 s each on 16 vCPUs (AMD EPYC)."]}